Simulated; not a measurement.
{"formula": "MgIrAuZn", "space_group": "Pmmm", "property": "Mössbauer parameters", "of": {"nucleus": "197Au"}, "method": {"name": "r²SCAN", "program": "dft", "known_error": "Those of linear gold(I) were 11 to 38% too small, and those of square-planar gold(III) up to 1.9 mm/s off, most of all where the measured one is near zero."}, "notes": ["Spin–orbit coupling is left out, which can move the gradients at and beside Ir and Au. In our tests it moved some heavy elements' by next to nothing, and Bi's in Bi₂Se₃ by over half.", "The line was fitted to shifts from −1.47 to +2.45 mm/s, so one outside that range may be further off."], "values": {"sites": {"Au": {"isomer_shift_mm_per_s": null, "quadrupole_splitting_mm_per_s": 3.64, "Vzz_1e21_V_per_m2": 34.3, "asymmetry": 0.07, "Vzz_axis": "along a"}}}, "structure": {"cell": {"a": 3.558, "b": 4.063, "c": 4.148}, "sites": [["Mg", "1a", 0, 0, 0], ["Ir", "1d", 0.5, 0, 0.5], ["Au", "1f", 0.5, 0.5, 0], ["Zn", "1g", 0, 0.5, 0.5]], "relaxed_in": "r²SCAN", "starting_structure": "a calculated one from the Alexandria database"}, "ground_state": {"method": "r²SCAN", "program": "dft", "energy_above_hull_meV_per_atom": 49, "magnetic_order": "none"}, "notes_on_the_results": {"notes": ["The parameters are for atoms at rest. Velocities are for the γ ray of 77.3 keV. The splitting has the sign of eQVzz, for the ground level's tabulated quadrupole moment Q of +547 mb (Stone, IAEA, INDC(NDS)-0833, 2021).", "At Au the isomer shift comes out as +3.33 mm/s.", "By Löwdin's projections in the DFT code, Au's d orbitals hold 9.74 electrons, and dxy + dx²−y² − (dxz + dyz)/2 − dz² is −0.05, with z along the axis of Vzz. These counts move charge from anions to cations, so they compare only between sites with like neighbours, and to about 0.03 electron. A positive imbalance makes Vzz more positive, but uneven p orbitals, which aren't counted, often outweigh it.", "The isomer shift is against a source in Pt, from the density at the nucleus by a straight line that is fitted to the measured shifts of 12 sites. It misses those by nearly a fifth of their range, so the shift isn't given as a value."]}, "run_times": {"this_property": ["r²SCAN single point with electric field gradients (4 atoms, 16,560 k-points): 5.5 min on 4 vCPUs (Intel Xeon).", "r²SCAN single point with electric field gradients on a coarser k-mesh as a check (4 atoms, 6,272 k-points): 27 s on 4 vCPUs (Intel Xeon).", "r²SCAN single point (4 atoms, 3,432 k-points): 39 s on 4 vCPUs (AMD EPYC).", "Together these used 26 vCPU-minutes."]}}